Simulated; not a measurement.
{"formula": "SiC", "crystal": "3C-SiC", "space_group": "F-43m", "property": "how much a point defect lowers the lattice thermal conductivity", "of": {"defect": "Mg on C's site", "site": "4c (0.25, 0.25, 0.25)", "charge": 1, "unpaired_electrons": 1, "guest's_distance_from_that_site_in_r²SCAN_Å": 1.32, "masses_amu": {"Mg": 24.3, "C": 12.0}, "1e20_per_cm3_as_percent_of_the_atoms": 0.1}, "series": ["Defects on C's site in 3C-SiC, at a charge of +1, as scatterers of heat", "Mg on C's site in 3C-SiC, at each charge, as a scatterer of heat", "Mg on C's site in different crystals, at a charge of +1, as a scatterer of heat"], "method": {"programs": "VASP 6.6.1 for the forces, phono3py 4.13 for three-phonon scattering and the Boltzmann equation, FourPhonon 1.3 for four-phonon scattering, and our own scripts for the sum over the three lowest branches, isotope scattering (by Tamura's formula), relaxations, force constants and T-matrix", "steps": ["The defect's spin and starting structure were taken from a separate search of ours in VASP, among several structures.", "It was relaxed in r²SCAN in supercells of 64 and 216 sites, and from r²SCAN's structure in HSE06 and in PBEsol in 64, each at that method's own lattice constants, in a uniform background charge, with its spin held. Since one k-point can distort a defect in the small supercell, r²SCAN relaxed it there with 4 symmetric ones, and the force that one alone then leaves was taken out of the other two methods' first relaxations. Its distances and stretching constants are given for the large supercell in r²SCAN, and for the small one in the other two. ", "In each of those, force constants were calculated for the guest and its first neighbours, and for any far-moved or spin-bearing atoms and their neighbours, by moves of ±0.02 Å, with symmetry used for equivalent atoms. In r²SCAN's small supercell that was done for the nearest 20 atoms, out to about the second neighbours, and every method takes the outer ones' part from there. HSE06 and PBEsol take the change from the small supercell to the large one from r²SCAN. Further out, to about 8 Å, the change in the force constants comes from the defect's strain and the pure crystal's third-order constants.", "Each phonon's rate of scattering is the T-matrix's, which holds to all orders for one defect in an endless crystal (after Mingo and others, 2010). It's averaged over the defect's orientations, multiplied by the concentration, and added to the phonon's other rates. A rate that is given for a frequency is a weighted mean over the phonons within about 12% of it, each scaled to it as the fourth power (or within about 20% and as the square, for the pure crystal's). So near a sharp resonance it can be far from the rate at that very frequency. Mass and bonds interfere, so their separate parts don't add up to the whole. A resonance here is a frequency at which one scattering channel's phase shift rises through an odd multiple of π/2, where that channel scatters as strongly as it can. It may be sharp or very broad, and is counted only if the shift goes on by at least 0.1π before it falls back. The shifts are found with the crystal's spectrum smoothed over about 0.2% of its highest frequency, so a resonance that needs a sharper feature of that spectrum, such as a flat band's edge, isn't counted. In 200 tests on coarser grids of frequencies and wavevectors, 96% gave the same result within 3%. In the others the lowest resonance moved by up to 60%, or was found on only one grid.", "The pure crystal was relaxed in each method, at 0 K and with no thermal expansion. HSE06's was relaxed in r²SCAN with the hybrid's change in the forces and stress added, as found in a supercell of 64 atoms.", "Its harmonic force constants come from moving each atom by ±0.02 Å, in r²SCAN in a supercell of 216 atoms. HSE06's and PBEsol's are those, plus the method's own difference from r²SCAN in 64 atoms. Each supercell has one k-point, away from Γ, and a cutoff of 420 eV. The dipoles' long-range part has VASP's Born charges in PBEsol, and the electronic permittivity in r²SCAN from our DFT code. It's multiplied by 1.02 in HSE06 and 0.92 in PBEsol, as fitted to their distant force constants.", "Its third- and fourth-order constants were fitted to the forces in small, randomly shaken supercells, in r²SCAN and in PBEsol. HSE06 has no fit of its own. It takes r²SCAN's, with the third order multiplied by 1.02, the ratio of the two methods' cubic forces in one shaken supercell.", "The conductivity is the lattice's alone, with three-phonon, four-phonon and natural isotope scattering, and is a mean over directions unless one is named. Relaxation times were summed over a mesh of 29,791 wavevectors, except in the three lowest branches, which our own script summed over 6,000 distinct ones that crowd towards Γ. There the three- and four-phonon rates are interpolated, with the three-phonon ones near Γ calculated on meshes two and four times as fine. For longer waves than were calculated, both are taken to fall as the square of the frequency. What the full solution of the Boltzmann equation adds to the relaxation times' result was taken from a mesh of 9,261 wavevectors, and the tunnelling between branches was added."], "known_error": "This method missed our pass mark against measurements at 300 K. For 11 impurities that give few free carriers, r²SCAN's added thermal resistivity is typically off by a factor of 1.6, either way, where the mark was 1.5. The worst three are off by 2.5 to 3, and the conductivity itself typically by 22%. Of 21 pairs of their samples that differ clearly, 15 are in the right order. A twelfth impurity gave no result. It's much worse for dopants that give free carriers. For five in Si, 3C-SiC and GaN, the measured added resistivity is typically four times r²SCAN's, and can be far more, probably because the carriers' own scattering is left out. So these values aren't those of a crystal with that many free carriers. The change in the force constants is cut off beyond the nearest atoms, in every method alike. Against r²SCAN's own forces for a frozen sound wave, on ten dopants, that put the bonds' part of the scattering off by about 10% in the middle of the acoustic band, and by a typical factor of 1.5 (2.7 at worst) at the lowest frequencies tested, either way. Against published calculations of 12 defects, r²SCAN's added resistivity is within 40% for nine. For three shallow dopants it's about two to four times smaller than theirs, which we haven't explained."}, "results": {"HSE06": {"mean_conductivity_at_300_K_without_free_carriers_W_per_m_K": {"pure": 517, "1e17 per cm³": 512, "1e18 per cm³": 474, "1e19 per cm³": 327, "1e20 per cm³": 137, "1e21 per cm³": 38.4}, "defects_per_cm3_that_lower_it_by": {"a tenth": 1.3e+18, "half": 2.2e+19}, "with_1e20_defects_per_cm3": {"fall_at_300_K_percent": 74, "added_thermal_resistivity_at_300_K_m_K_per_kW": 5.4, "conductivity_at_300_K_with_part_of_the_scattering_W_per_m_K": {"the change of mass alone": 458, "the change of the bonds alone": 139}, "other_conductivities_W_per_m_K": {"at 200 K": {"pure": 986, "with_defects": 181}, "at 400 K": {"pure": 344, "with_defects": 114}, "at 600 K": {"pure": 207, "with_defects": 87.7}, "with boundaries that limit free paths to 20 nm, at 300 K": {"pure": 39.1, "with_defects": 25.2}, "with boundaries that limit free paths to 100 nm, at 300 K": {"pure": 121, "with_defects": 46.2}, "with boundaries that limit free paths to 1000 nm, at 300 K": {"pure": 305, "with_defects": 67.4}}, "below_which_half_of_the_heat_is_carried_by_relaxation_times_at_300_K": {"frequency_THz": {"pure": 5.8}, "free_path_nm": {"pure": 510}}, "mean_scattering_rates_of_phonons_at_300_K_per_ns": {"2 THz": {"by_the_defects": 1.7, "by_their_mass_alone": 0.013, "by_their_bonds_alone": 1.7, "in_the_pure_crystal": 1.9}, "3 THz": {"by_the_defects": 33, "by_their_mass_alone": 0.07, "by_their_bonds_alone": 31, "in_the_pure_crystal": 8.5}, "4 THz": {"by_the_defects": 210, "by_their_mass_alone": 0.25, "by_their_bonds_alone": 210, "in_the_pure_crystal": 7.4}, "6 THz": {"by_the_defects": 250, "by_their_mass_alone": 1.7, "by_their_bonds_alone": 250, "in_the_pure_crystal": 22}, "8 THz": {"by_the_defects": 210, "by_their_mass_alone": 9.1, "by_their_bonds_alone": 200, "in_the_pure_crystal": 28}, "12 THz": {"by_the_defects": 190, "by_their_mass_alone": 7.7, "by_their_bonds_alone": 180, "in_the_pure_crystal": 91}}}, "lowest_resonance": {"frequency_THz": 3.7}, "the_guest's_neighbours": [{"to": "1 C", "distance_Å": 2.09, "stretching_constant_eV_per_Å2": 6.0}, {"to": "2 C", "distance_Å": 2.13, "stretching_constant_eV_per_Å2": 4.6}, {"to": "3 Si", "distance_Å": 2.27, "stretching_constant_eV_per_Å2": 11.5}, {"to": "1 Si", "distance_Å": 2.98, "stretching_constant_eV_per_Å2": 0.7}], "C's_neighbours_in_the_pure_crystal": [{"to": "4 Si", "distance_Å": 1.88, "stretching_constant_eV_per_Å2": 10.5}], "principal_stiffnesses_against_moving_that_atom_alone_eV_per_Å2": {"Mg": [11.4, 19.9, 21.4], "C in the pure crystal": [26.1, 26.1, 26.1]}}, "PBEsol": {"no_result": "The force constants that PBEsol takes from r²SCAN are for a turned or mirrored copy of its distortion, so they don't fit its own, and no values are given."}}, "structure": {"host": {"cell_in_Å": {"HSE06": {"a": 4.344}, "PBEsol": {"a": 4.358}}, "sites_in_r²SCAN": [["Si", "4a", 0.0, 0.0, 0.0], ["C", "4c", 0.25, 0.25, 0.25]], "starting_structure": "a measured one from the Crystallography Open Database"}, "the_guest's_place_in_r²SCAN_as_fractions_of_the_cell": [0.427, 0.425, 0.425], "nearby_atoms_in_r²SCAN_in_Å_from_the_guest_with_x_along_a_and_y_in_the_plane_of_a_and_b": [["Mg", 0.0, 0.0, 0.0], ["C", 1.39, 1.39, -0.8], ["C", -0.81, 1.39, 1.4], ["C", 1.41, -0.79, 1.42], ["Si", 0.35, 0.32, -2.22], ["Si", -2.22, 0.33, 0.39], ["Si", 0.45, -2.21, 0.48], ["Si", 0.3, 2.56, 0.31], ["Si", 2.56, 0.32, 0.31], ["Si", 0.3, 0.32, 2.57], ["Si", -1.73, -1.66, -1.74]]}, "notes": {"on all the methods": ["These values are for this defect alone, spread at random, with no clusters or precipitates. The higher concentrations may be far more than the crystal can dissolve.", "A charged defect comes with free carriers or with other defects that balance its charge, and their own scattering is left out, as is any heat that carriers conduct. For a shallow dopant, the free carriers can scatter more than the dopant does.", "The charge's pull on the ions is included only within the supercell. In 16 tests in r²SCAN, carrying it on to 11 Å by Coulomb's law typically raised the added resistivity by about 10% (from −4 to +21%), so it's probably a little low here, unless other charges screen that pull. The rates at the lowest frequencies typically rose by half, and at most nearly threefold, while some others fell. In 56 more tests it moved the lowest resonance by over 10% in about a tenth, and at most by a factor of two.", "Scattering by the defect's spin, or by its hopping between equivalent distortions, is left out.", "In r²SCAN the guest has moved 1.3 Å off the site of the C that it replaces, so it isn't a plain substitution, and is more like an interstitial beside a vacancy.", "Spin–orbit coupling is left out.", "In r²SCAN, the added resistivity at 1e20 per cm³ changes by 8.2% without the finest mesh of wavevectors, by relaxation times, and by 3.1% if the second neighbours' own force constants come from the strain alone.", "The pure crystal's own force constants and scattering rates were calculated once beforehand, in 93 core-hours, which the runs below leave out.", "VASP prints its BRMIX warning once in a charged cell's first, rough run, since that starts from neutral atoms' density. That one is harmless."]}, "run_times": ["r²SCAN relaxation in VASP, 6 runs (64 to 216 atoms): 151 to 1,761 s each on 32 vCPUs (AMD EPYC, Intel Xeon).", "r²SCAN relaxation in VASP (64 atoms): 76 s on 16 vCPUs (AMD EPYC).", "r²SCAN force constants in VASP, 4 runs (64 atoms): 391 to 1,803 s each on 16 vCPUs (AMD EPYC, Intel Xeon).", "the change in the force constants, and the supercell's stability, 10 runs: 1 to 2 s each on 4 vCPUs (AMD EPYC, Intel Xeon).", "r²SCAN force constants in VASP, 14 runs (216 atoms): 1,366 to 2,955 s each on 32 vCPUs (AMD EPYC, Intel Xeon).", "the T-matrix, and the Boltzmann equation in phono3py, 3 runs: 244 to 435 s each on 16 vCPUs (AMD EPYC).", "the scattering's phase shifts, for any resonances, 3 runs: 60 to 104 s each on 16 vCPUs (AMD EPYC).", "HSE06 relaxation in VASP (64 atoms): 343 s on 16 vCPUs (Intel Xeon).", "HSE06 single point, with the orbitals' phases, in VASP (64 atoms): 187 s on 16 vCPUs (AMD EPYC).", "HSE06 force constants in VASP, 5 runs (64 atoms): 1,421 to 2,721 s each on 16 vCPUs (AMD EPYC).", "PBEsol relaxation in VASP, 3 runs (64 atoms): 30 to 440 s each on 16 vCPUs (AMD EPYC, Intel Xeon).", "PBEsol force constants in VASP, 2 runs (64 atoms): 1,221 to 1,338 s each on 16 vCPUs (AMD EPYC, Intel Xeon).", "PBEsol relaxation in VASP, 3 runs (64 atoms): 205 to 736 s each on 32 vCPUs (AMD EPYC)."]}